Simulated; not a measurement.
{"formula": "FeCoAs", "space_group": "P-62m", "property": "altermagnetism and spin splitting", "method": {"name": "r²SCAN", "program": "dft", "known_error": "Its classing of a given order agreed with a second analysis for all 137 antiferromagnets in our tests, so it is as sure as the calculated order and structure."}, "notes": ["The remaining notes are on the crystal's structure and ground state.", "r²SCAN puts the magnetic metals Cr, Fe and Co too low in energy beside many of their compounds, so one that has been made can seem unstable, most of all where that element is among its competing phases.", "r²SCAN can give a metal moments that are too large, or that the real one lacks, and can choose the wrong order."], "values": {"is_altermagnet": false, "largest_spin_moment_within_a_sphere_μB": 2.81}, "structure": {"cell": {"a": 6.005, "c": 3.59}, "sites": [["Fe", "3f", 0.4055, 0, 0], ["Co", "3g", 0.7469, 0, 0.5], ["As", "1a", 0, 0, 0], ["As", "2d", "1/3", "2/3", 0.5]], "relaxed_in": "r²SCAN", "starting_structure": "a calculated one from the Open Quantum Materials Database"}, "ground_state": {"method": "r²SCAN", "program": "dft", "energy_above_hull_meV_per_atom": 201, "magnetic_order": "antiferromagnetic"}, "notes_on_the_results": {"notes": ["In the calculated order, spins are parallel out to 3.16 Å, and opposed in all of the Fe–Fe pairs at 3.59 Å and in none at 4.22 Å. The real crystal's pattern can be another.", "It isn't an altermagnet, since a translation takes one spin's atoms to the other's, which makes the two spins' bands the same at every k-point. None of the orders that were searched is one."]}}